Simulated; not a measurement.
{"material": "amorphous SiO₂/largely crystalline HfO₂ with an oxide layer of 75% Rb and 25% Ti", "family": "dipole layers between amorphous silica and largely crystalline hafnia", "design": {"dopant": "Ti", "codopant": "Rb", "share": 75}, "added_cations_1e14_per_cm2": {"Rb": 5.44, "Ti": 1.81}, "method": "Learned potentials made this structure. NEP89 quenched the two films, and PET-MAD relaxed them, and then, with every mass set to 25 u, melted the middle of the stack at 5000 K, held it at 3200 K for 4.5 ps, cooled it to 1400 K in 9 ps and then to 100 K, and relaxed it. r²SCAN at 500 eV (PAW, Γ point, dipole correction) then relaxed it for up to 12 steps, towards 0.12 eV/Å. Atoms tagged 0 stayed where the potentials put them, and those tagged 2 moved as one body. The undoped stacks' and crystalline oxides' values were calculated beforehand in the DFT code, with the same PAW files. A threshold shift is the vacuum step of a blank, which is the same stack with a layer of HfO₂, less this stack's.", "check_against_measurements": "This method missed its check: for six elements, differences between mean shifts were 0.32 V off, where 0.25 was allowed and predicting no change gives 0.44. That supports a large change's direction, and not its size. The other quantities are unchecked. No measured shift was compared for Rb. Measured with Ti alone, in other stacks: about +0.25 V for 1 nm of its oxide (Maeng et al., Applied Physics Letters 96, 082905, 2010).", "limits": "There is no silicon channel, gate metal or fixed charge, and the layer was put at the interface by hand. The potentials have no explicit long-range electrostatics. PET-MAD's energies favour large dipoles more than r²SCAN's do, so it probably exaggerates differences between layers. The slab's free faces can set its gap. The melt's height is fixed by an assumed volume for each oxide, which the added thickness mostly repeats.", "note": "This is one small glass. Its step scatters from glass to glass by 0.6 to 1.2 V, depending on the layer, so only the mean of many is a prediction. A state's shares are as the DFT code divides it among the atoms, and another division would give other shares.", "zero_of_the_shifts": "The blank only adds HfO₂ to HfO₂, which should shift nothing, yet its vacuum step lies 0.26 ± 0.05 V from that of the stack with no layer, for an unknown cause. So the zero of these shifts is unsure by about that much, and those from the blank were mostly more negative than the measured ones.", "threshold_shift_of_all_cells_V": {"mean": -1.564, "standard_error": 0.106, "cells": 126, "mean_from_the_stack_with_no_layer": -1.302}, "r2SCAN": {"vacuum_step_hafnia_less_silica_eV": 0.893, "slab_gap_eV": 2.097, "highest_filled_state_shares": {"O": 0.94, "Si": 0.0, "Hf": 0.06, "Rb": 0.0, "Ti": 0.0}, "lowest_empty_state_shares": {"O": 0.49, "Si": 0.44, "Hf": 0.0, "Rb": 0.06, "Ti": 0.0}, "threshold_shift_V": -2.67, "largest_force_left_eV_per_angstrom": 0.116, "dopants": {"Rb": {"effective_coordination_number": 5.52, "oxygen_bond_angstrom": 2.918, "share_of_its_oxygens_on_Si": 0.69, "share_of_its_oxygens_on_Hf": 0.41}, "Ti": {"effective_coordination_number": 3.74, "oxygen_bond_angstrom": 1.823, "share_of_its_oxygens_on_Si": 0.5, "share_of_its_oxygens_on_Hf": 0.38}}, "Si_O_Si_bridges": 41, "oxygens_on_one_Si": 14, "O_O_bonds": 0}, "structure_from_the_learned_potentials": {"cell_angstrom": [10.5, 10.5, 30.0], "elements": "O O Si O Si Si Si O O O O Si O O O O O O O Si O Si O Si O Si Si O O Si O Si O O O O O Si O O Si O Si Si O O Si O O O O Si Si O O O Si O Si O O O O O O O O Si O Si Si O O O O O Hf O O Hf Hf Hf O O Hf O O O O O Hf O O Hf Hf Hf Hf O O O O O Hf O Hf O O O Hf O O O O O O O Hf Hf Hf Hf Hf O Hf Hf O O O O O O Hf O O Hf O O O Hf O O Hf O O O O O Rb Rb Ti Rb O O O O O Rb Rb Rb Ti", "tags": "101011100100100101101010100100100100001110111010000001001110011101100010112121111111211222211212121111211221211222221111112121111111211112211111111111111111111", "positions_angstrom": [[3.492, 1.336, 10.21], [4.858, 1.587, 7.816], [5.051, 6.933, 9.694], [4.294, 5.002, 6.894], [9.643, 5.742, 11.23], [7.725, 0.66, 14.62], [5.802, 9.543, 16.353], [9.667, 4.363, 6.299], [8.791, 8.791, 8.442], [1.248, 9.528, 14.446], [9.619, 6.216, 7.962], [8.195, 3.984, 6.92], [4.52, 6.308, 11.022], [8.882, 0.385, 5.348], [7.023, 5.058, 6.564], [9.675, 4.201, 10.555], [2.601, 3.229, 6.083], [5.476, 1.716, 11.922], [7.649, 2.624, 10.95], [2.325, 1.642, 6.184], [7.064, 6.553, 14.212], [7.65, 1.052, 6.193], [7.04, 10.476, 10.657], [9.894, 7.629, 8.699], [4.661, 9.755, 11.466], [5.708, 5.776, 7.151], [1.197, 8.036, 6.423], [4.674, 5.825, 17.362], [0.794, 8.129, 8.02], [0.125, 5.529, 6.868], [6.064, 8.225, 9.82], [8.999, 10.402, 8.448], [2.305, 1.253, 7.787], [0.345, 1.193, 12.798], [0.942, 1.291, 5.441], [7.701, 0.554, 7.745], [5.988, 5.991, 8.739], [3.509, 1.893, 8.694], [7.723, 0.774, 12.98], [6.73, 8.364, 12.346], [0.93, 5.459, 13.902], [0.524, 9.231, 5.57], [6.154, 9.166, 11.084], [4.155, 0.795, 11.62], [2.488, 5.385, 13.728], [8.339, 3.732, 8.516], [0.626, 3.235, 15.687], [3.242, 3.494, 8.703], [4.696, 9.592, 7.26], [5.389, 7.23, 6.49], [7.774, 2.646, 6.141], [4.857, 0.524, 6.558], [4.173, 8.086, 7.167], [8.174, 6.119, 11.833], [3.883, 7.493, 8.661], [3.593, 0.827, 5.575], [8.826, 2.903, 9.848], [6.322, 10.44, 15.076], [7.777, 7.28, 12.989], [1.544, 5.079, 7.528], [6.196, 0.616, 5.66], [0.267, 5.791, 12.381], [0.18, 4.065, 14.339], [10.019, 7.084, 10.244], [0.556, 6.672, 5.802], [9.312, 1.269, 9.581], [7.626, 2.177, 15.086], [10.387, 0.167, 5.928], [2.803, 8.039, 6.307], [2.924, 4.26, 7.298], [7.048, 1.282, 11.641], [10.269, 0.291, 7.538], [5.075, 2.953, 21.405], [8.613, 1.014, 21.864], [6.174, 4.641, 22.829], [1.404, 4.42, 16.556], [1.899, 6.388, 23.806], [5.089, 6.397, 21.335], [9.143, 8.066, 13.311], [1.213, 6.698, 20.232], [6.236, 6.309, 16.156], [3.052, 4.406, 17.947], [3.129, 0.882, 12.826], [8.61, 8.199, 21.884], [9.584, 1.139, 23.583], [7.096, 2.059, 20.349], [6.933, 9.452, 17.558], [6.172, 1.141, 22.836], [8.37, 2.889, 23.93], [3.229, 8.139, 23.767], [7.062, 6.394, 22.21], [7.11, 6.9, 17.769], [9.2, 4.912, 17.623], [1.899, 9.885, 23.809], [3.894, 8.233, 21.731], [7.063, 2.89, 22.211], [8.826, 5.004, 19.681], [8.368, 6.383, 23.926], [1.786, 6.186, 18.384], [4.9, 8.144, 19.41], [9.504, 10.027, 18.618], [9.909, 6.948, 19.215], [9.586, 4.639, 23.57], [9.435, 3.032, 19.579], [8.907, 1.064, 19.805], [3.225, 1.137, 23.756], [0.148, 2.881, 22.867], [2.401, 8.217, 20.368], [7.063, 9.891, 22.214], [8.476, 4.596, 21.779], [2.575, 6.201, 21.874], [8.368, 9.885, 23.936], [0.147, 6.387, 22.87], [0.146, 9.885, 22.879], [6.172, 8.141, 22.837], [0.859, 4.634, 24.643], [4.168, 4.669, 21.952], [4.196, 1.1, 21.934], [10.056, 8.638, 14.969], [5.587, 2.838, 19.164], [0.879, 2.92, 20.499], [1.974, 3.07, 18.927], [9.584, 8.139, 23.579], [5.612, 6.243, 19.222], [3.227, 4.641, 23.755], [0.419, 6.591, 15.033], [0.325, 1.065, 20.415], [2.805, 10.026, 22.022], [7.38, 9.81, 20.062], [4.124, 4.705, 19.72], [5.498, 9.976, 19.133], [5.141, 9.861, 21.326], [0.859, 1.139, 24.652], [8.42, 8.426, 18.704], [8.956, 10.27, 15.113], [7.132, 2.141, 17.844], [0.324, 4.9, 20.563], [1.898, 2.886, 23.804], [0.858, 8.134, 24.651], [7.474, 6.686, 20.206], [0.132, 6.133, 17.152], [4.398, 3.067, 17.547], [4.447, 1.131, 19.712], [2.571, 2.906, 21.86], [4.646, 10.268, 17.225], [1.675, 2.042, 15.304], [4.681, 2.243, 15.135], [0.773, 9.66, 11.11], [1.521, 0.81, 13.904], [5.988, 4.523, 12.538], [5.381, 8.126, 15.737], [9.86, 2.632, 16.447], [6.794, 4.491, 19.317], [6.923, 4.442, 16.053], [9.647, 7.921, 16.825], [3.735, 7.804, 13.534], [2.481, 4.338, 11.249], [1.871, 0.062, 18.291], [8.035, 3.136, 16.642]]}, "structure_after_r2SCAN": {"cell_angstrom": [10.5, 10.5, 30.0], "elements": "O O Si O Si Si Si O O O O Si O O O O O O O Si O Si O Si O Si Si O O Si O Si O O O O O Si O O Si O Si Si O O Si O O O O Si Si O O O Si O Si O O O O O O O O Si O Si Si O O O O O Hf O O Hf Hf Hf O O Hf O O O O O Hf O O Hf Hf Hf Hf O O O O O Hf O Hf O O O Hf O O O O O O O Hf Hf Hf Hf Hf O Hf Hf O O O O O O Hf O O Hf O O O Hf O O Hf O O O O O Rb Rb Ti Rb O O O O O Rb Rb Rb Ti", "tags": "101011100100100101101010100100100100001110111010000001001110011101100010112121111111211222211212121111211221211222221111112121111111211112211111111111111111111", "positions_angstrom": [[3.509, 1.356, 10.206], [4.858, 1.587, 7.816], [5.073, 6.957, 9.698], [4.294, 5.002, 6.894], [9.688, 5.778, 11.233], [7.869, 0.93, 14.545], [5.949, 9.822, 16.287], [9.667, 4.363, 6.299], [8.791, 8.791, 8.442], [1.302, 9.729, 14.304], [9.619, 6.216, 7.962], [8.195, 3.984, 6.92], [4.594, 6.348, 11.05], [8.882, 0.385, 5.348], [7.023, 5.058, 6.564], [9.712, 4.238, 10.544], [2.601, 3.229, 6.083], [5.511, 1.781, 11.893], [7.634, 2.703, 10.885], [2.325, 1.642, 6.184], [7.181, 6.752, 14.196], [7.65, 1.052, 6.193], [7.053, 10.546, 10.608], [9.894, 7.629, 8.699], [4.69, 9.823, 11.456], [5.708, 5.776, 7.151], [1.197, 8.036, 6.423], [4.771, 6.179, 17.309], [0.794, 8.129, 8.02], [0.125, 5.529, 6.868], [6.045, 8.29, 9.76], [8.999, 10.402, 8.448], [2.305, 1.253, 7.787], [0.446, 1.493, 12.731], [0.942, 1.291, 5.441], [7.701, 0.554, 7.745], [5.988, 5.991, 8.739], [3.509, 1.893, 8.694], [7.848, 0.934, 12.895], [6.793, 8.438, 12.253], [0.989, 5.639, 13.888], [0.524, 9.231, 5.57], [6.164, 9.232, 11.026], [4.188, 0.86, 11.626], [2.548, 5.552, 13.72], [8.339, 3.732, 8.516], [0.708, 3.476, 15.704], [3.242, 3.494, 8.703], [4.696, 9.592, 7.26], [5.389, 7.23, 6.49], [7.774, 2.646, 6.141], [4.857, 0.524, 6.558], [4.173, 8.086, 7.167], [8.236, 6.187, 11.846], [3.883, 7.493, 8.661], [3.593, 0.827, 5.575], [8.858, 2.938, 9.848], [6.479, 10.701, 15.001], [7.869, 7.416, 12.938], [1.544, 5.079, 7.528], [6.196, 0.616, 5.66], [0.343, 5.883, 12.34], [0.206, 4.28, 14.358], [10.034, 7.109, 10.23], [0.556, 6.672, 5.802], [9.33, 1.302, 9.57], [7.773, 2.464, 14.961], [10.387, 0.167, 5.928], [2.803, 8.039, 6.307], [2.924, 4.26, 7.298], [7.073, 1.359, 11.59], [10.269, 0.291, 7.538], [5.203, 3.336, 21.322], [8.731, 1.401, 21.785], [6.299, 5.032, 22.748], [1.493, 4.691, 16.514], [2.024, 6.778, 23.725], [5.214, 6.783, 21.259], [9.215, 8.262, 13.209], [1.319, 7.084, 20.181], [6.348, 6.591, 16.136], [3.159, 4.762, 17.902], [3.191, 1.014, 12.84], [8.752, 8.595, 21.786], [9.709, 1.529, 23.502], [7.224, 2.435, 20.265], [7.084, 9.773, 17.48], [6.297, 1.531, 22.755], [8.495, 3.279, 23.849], [3.354, 8.53, 23.686], [7.187, 6.784, 22.13], [7.256, 7.212, 17.697], [9.306, 5.224, 17.528], [2.024, 10.275, 23.728], [4.017, 8.624, 21.664], [7.188, 3.28, 22.13], [8.942, 5.357, 19.602], [8.493, 6.774, 23.845], [1.893, 6.524, 18.331], [5.056, 8.524, 19.308], [9.656, 10.342, 18.586], [10.015, 7.267, 19.114], [9.711, 5.03, 23.49], [9.557, 3.397, 19.516], [9.045, 1.423, 19.732], [3.35, 1.528, 23.676], [0.273, 3.272, 22.786], [2.533, 8.585, 20.269], [7.188, 10.282, 22.133], [8.595, 4.987, 21.694], [2.698, 6.584, 21.792], [8.493, 10.276, 23.855], [0.272, 6.777, 22.789], [0.271, 10.275, 22.798], [6.297, 8.531, 22.756], [0.984, 5.025, 24.562], [4.292, 5.054, 21.884], [4.326, 1.486, 21.868], [10.125, 8.861, 14.891], [5.692, 3.224, 19.117], [0.992, 3.297, 20.453], [2.116, 3.424, 18.902], [9.709, 8.53, 23.498], [5.722, 6.619, 19.166], [3.352, 5.031, 23.674], [0.49, 6.83, 14.95], [0.448, 1.439, 20.362], [2.936, 10.405, 21.942], [7.504, 10.198, 19.979], [4.25, 5.077, 19.651], [5.637, 10.358, 19.052], [5.267, 10.248, 21.237], [0.984, 1.53, 24.572], [8.536, 8.769, 18.672], [9.122, 10.552, 15.01], [7.218, 2.441, 17.757], [0.44, 5.277, 20.504], [2.023, 3.277, 23.723], [0.983, 8.524, 24.57], [7.593, 7.081, 20.13], [0.24, 6.442, 17.106], [4.522, 3.449, 17.484], [4.578, 1.505, 19.627], [2.703, 3.297, 21.787], [4.791, 10.59, 17.12], [1.744, 2.282, 15.27], [4.708, 2.336, 15.221], [0.432, 9.708, 11.34], [1.563, 1.045, 13.874], [6.187, 4.535, 12.853], [5.521, 8.41, 15.668], [9.962, 2.859, 16.485], [6.912, 4.866, 19.253], [6.98, 4.698, 15.996], [9.77, 8.231, 16.746], [3.753, 7.982, 13.59], [2.606, 4.376, 11.33], [2.009, 0.388, 18.324], [8.127, 3.418, 16.574]]}, "run_times": ["melt and quench of 2 cells with the learned potential PET-MAD, 64 runs (159 atoms): 2,963 to 5,869 s each on 4 vCPUs (AMD EPYC, Intel Xeon).", "r²SCAN relaxation, 126 runs (159 atoms): 98 to 1,283 s each on 16 vCPUs (AMD EPYC, Intel Xeon).", "HSE06 single point, 4 runs (159 atoms): 597 to 708 s each on 16 vCPUs (AMD EPYC)."]}